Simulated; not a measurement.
{"step": "AlH(CH3)2* + TiBr4* → AlH(CH3)2Br* + TiBr3*", "face": "Al₃Ti(110)", "about": "Part of a network of reactions for the thermal atomic layer deposition of Al3Ti on itself. The slab was cut from the crystal at rev-vdW-DF2's lattice (a = 3.833, c = 8.610 Å), and is 8.1 Å thick, with its lowest 57% of atoms held and Al outermost. In rev-vdW-DF2 it had the lowest surface energy of 23 endings of 9 low-index faces that aren't polar, each in its smallest cell, at chemical potentials midway between those of the film's equilibria with its two neighbouring solids. In rev-vdW-DF2's tests of this slab with Cl, CO and an adatom, a finer k-mesh than the energies' moved an energy of adsorption by up to 0.03 eV (1.9%), a wider cell (where the site was the same) by 0.007 eV (0.5%), and more held layers by 0.07 eV (4.5%), where the percentages are of those energies' mean size.", "method": "Plane-wave PAW DFT in our DFT code. rev-vdW-DF2 made the structures and vibrations, from starts that learned potentials proposed, and r²SCAN+rVV10, optB88-vdW and RPBE are single points on those structures. optB88-vdW is close kin to rev-vdW-DF2, so their agreement shows little, and RPBE has no dispersion, so it binds large fragments too weakly. A star marks what is adsorbed. Each fragment is alone in its cell on a clean face, where a film that grows is crowded and rough. Energies are electronic, with no zero-point energy unless they say so. The slab is Al66Ti18, with its lowest 48 atoms held, in a cell of 1.40 nm² by 27.5 Å, with a dipole correction. Its k-mesh is 2×2 shifted for structures and 3×3 shifted for energies, which are extrapolated from a Gaussian smearing of 0.2 eV. Each energy had a search for lower electronic states. rev-vdW-DF2's also tested for a magnet, and the other methods have spin only where it found one. Wavenumbers are with the slab held still, so by the reduced mass the stretch of a bond to one of its atoms is too low, by up to about half where that atom is much the lighter. Reactants and products are each at their lowest found, and apart, from runs that aren't among those timed here. For a metal complex that any cycle doses, a whole silane, H2, O2, O3 and N2O, that is only among the forms in which it lands from the gas. Atoms count as bonded within 1.22 times the sum of their covalent radii plus 0.1 Å, and hollows of different stacking aren't told apart.", "search": "The learned potential PET-MAD began 18 scans and 40 guesses with the bonds half made, and refined the lowest, which it also tried at 24 other places. Another learned potential climbed from 32 copies of the lowest tops. DFT tried 2 of the lowest paths, and a lower one may exist. Moves between sites and conformers are taken to be faster than the step. One calculator jumped between all these structures, which is the likely cause of any warning on its trajectory's energy.", "known_errors": ["Against 15 barriers of small molecules on Ru, Rh, Ir and NiAl, derived from measurements (three are those of functionals that match molecular beams, one of them RPBE), the mean absolute error was 0.41 eV (46% of the mean size) in rev-vdW-DF2, 0.50 (55%) in r²SCAN+rVV10, 0.35 (39%) in optB88-vdW and 0.16 (18%) in RPBE. On average rev-vdW-DF2 put the 7 from the gas 0.56 eV (77%) too low, the 5 splittings on the surface 0.29 eV (31%) too low and the 3 recombinations 0.28 eV (22%) too high. In rev-vdW-DF2, 29 differences between them of over 0.2 eV (0.87 on average) were 58% off, and 86% had the right sign. So rev-vdW-DF2 missed our pass mark (0.2 eV and 25%, with differences under 50% off and 85% right in sign). RPBE met it. Trends between faces are barely tested. No measured case had a halogen, a precursor or a large ligand, or was on Mo or a silicide.", "In all 26 whole reactions that were checked against tabulated enthalpies (of metal halides, carbonyls and RuO₄), all four methods put the way from the gaseous precursor to the film too far uphill, by a mean 1.6 to 1.9 eV a molecule (47% to 57% of the mean size). Their spread doesn't show this error, and how it's shared among the steps is unknown.", "A random 162 steps were searched again on PET-MAD alone, about three times as hard and from another seed. In rev-vdW-DF2 its top was over 0.1 eV lower (about 14% of a typical barrier) in 24, and that much higher in 11. Only 10 of the lower ones were converged saddles that lead to the products, and those were at most 0.5 eV lower.", "As a test of the program alone, VASP made r²SCAN+rVV10 single points on the same structures for 1099 steps of smaller fragments without spin. Its barriers differed from our DFT code's by a mean 0.004 eV (0.6% of their mean size), and by at most 0.03."], "outcome": "The top is a saddle that was converged on DFT's forces, with a negative curvature along its mode. DFT relaxations from its two sides gave the structures before and after it. Those could stop at 0.05 eV/Å, so either may be a shelf and no true minimum.", "top_above_the_reactants_eV": {"rev-vdW-DF2": 0.29, "r²SCAN+rVV10": 0.33, "optB88-vdW": 0.26, "RPBE": 0.44, "range": "0.18 eV, 55% of their mean size (0.07 eV without RPBE)"}, "reaction_energy_eV": {"rev-vdW-DF2": 0.13, "r²SCAN+rVV10": 0.08, "optB88-vdW": 0.13, "RPBE": 0.14, "range": "0.06 eV, 50% of their mean size (0.05 eV without RPBE)", "signs": "agree"}, "rates": {"about": "By transition-state theory, at kT/h over the highest in free energy of the top and the two sides, with no tunnelling, diffusion or count of equivalent paths. Where two fragments meet, a constant is per site, and is to be multiplied by both coverages. The adsorbate's atoms vibrate harmonically on a rigid slab, with imaginary modes and those under 50 cm⁻¹ raised to that, which understates the entropy of what is loosely bound.", "°C": [200, 300, 400], "forward": {"rev-vdW-DF2_zero_point_change_to_the_top_eV": -0.02, "rev-vdW-DF2_prefactor_over_the_top_at_300_°C_per_s": "9.4e+12", "log10_rate_constant_per_s": {"rev-vdW-DF2": [10.0, 10.6, 10.9], "r²SCAN+rVV10": [9.7, 10.3, 10.7], "optB88-vdW": [10.4, 10.9, 11.2], "RPBE": [8.4, 9.2, 9.8], "range": [2.0, 1.7, 1.4], "range_without_RPBE": [0.7, 0.6, 0.5]}}, "backward": {"rev-vdW-DF2_zero_point_change_to_the_top_eV": 0.0, "rev-vdW-DF2_prefactor_over_the_top_at_300_°C_per_s": "4.2e+12", "log10_rate_constant_per_s": {"rev-vdW-DF2": [10.9, 11.2, 11.4], "r²SCAN+rVV10": [10.0, 10.5, 10.8], "optB88-vdW": [11.3, 11.5, 11.7], "RPBE": [9.4, 10.0, 10.4], "range": [1.9, 1.5, 1.3], "range_without_RPBE": [1.3, 1.0, 0.9]}}}, "in_rev-vdW-DF2": {"apart": {"AlH(CH3)2*": "Al to 2 Al and 1 Ti; C to 1 Al; H to 1 Al", "TiBr4*": "Ti to 4 Al and 1 Ti; Br to 1 Al (×4)", "AlH(CH3)2Br*": "Al to 2 Al and 1 Ti; Br to 1 Al; C to 1 Al; H to 1 Al and 1 Ti", "TiBr3*": "Ti to 4 Al and 1 Ti; Br to 1 Al (×3)"}, "along_the_path": {"before": {"eV_against_the_top_on_the_structures_mesh": -0.25, "parting_Ti11–Br14_Å": 2.64, "forming_Al1–Br14_Å": 3.5, "bonded": "Al to 2 Al and 1 Ti; H to 1 Ti; Ti to 4 Al and 1 Ti; Br to 1 Al (×4)"}, "top": {"eV_against_the_top_on_the_structures_mesh": 0.0, "parting_Ti11–Br14_Å": 3.65, "forming_Al1–Br14_Å": 2.99, "bonded": "Al to 2 Al and 1 Ti; H to 1 Ti; Ti to 4 Al and 1 Ti; Br to 1 Al (×3); Br to 2 Al"}, "after": {"eV_against_the_top_on_the_structures_mesh": -0.17, "parting_Ti11–Br14_Å": 5.06, "forming_Al1–Br14_Å": 2.53, "bonded": "Al to 2 Al and 1 Ti; C to 1 Al; H to 1 Al and 1 Ti; Ti to 4 Al and 1 Ti; Br to 1 Al (×4)"}}, "at_the_top": {"bonds_to_the_slab_Å": {"Al1–Al(s)": [2.88, 2.94], "Al1–Ti(s)": [3.07], "H10–Ti(s)": [1.79], "Ti11–Ti(s)": [2.72], "Ti11–Al(s)": [2.88, 2.93, 3.02, 3.03], "Br12–Al(s)": [2.57], "Br13–Al(s)": [2.56], "Br14–Al(s)": [2.58, 2.9], "Br15–Al(s)": [2.6]}, "own_bonds_Å": {"Al1–C2": 1.98, "Al1–C6": 1.98, "Al1–H10": 1.77, "Ti11–Br12": 2.58, "Ti11–Br13": 2.57, "Al1–Br14": 2.99, "Ti11–Br15": 2.52}, "bader_charge_e": -2.01, "bader_charges_e": {"Al1": 1.99, "C2": -0.73, "C6": -0.72, "Ti11": 1.13, "Br12": -0.69, "Br13": -0.7, "Br14": -0.75, "Br15": -0.67}, "work_function_eV": {"clean": 4.3, "with_it": 4.56}, "d_band_centre_of_the_bonded_atoms_when_clean_eV": 1.23, "moment_of_the_cell_μB": 0.57, "largest_move_of_a_slab_atom_Å": 0.15, "wavenumbers_cm-1": "42i 32 41 46 65 68 72 85 97 99 105 110 113 120 127 132 137 156 165 170 194 204 214 266 268 543 580 594 638 652 705 919 1166 1173 1384 1390 1392 1398 1624 2913 2913 2980 2983 2999 3008", "structure_Å": "Al1 0.00 0.00 1.84; C2 -1.66 0.30 2.88; H3 -2.58 -0.04 2.40; H4 -1.54 -0.27 3.82; H5 -1.79 1.36 3.16; C6 1.70 0.24 2.83; H7 2.58 -0.21 2.34; H8 1.57 -0.26 3.80; H9 1.93 1.30 3.03; H10 -0.25 -1.11 0.48; Ti11 -2.82 -4.90 1.50; Br12 -4.68 -6.37 2.50; Br13 -3.90 -2.86 2.63; Br14 0.15 -2.95 2.33; Br15 -1.07 -6.39 2.54; Ti(s) -0.08 -0.50 -1.20; Al(s) 1.33 1.74 -0.03; Al(s) -1.47 1.74 -0.02; Ti(s) -2.78 -4.82 -1.22; Al(s) -1.45 -2.70 -0.07; Al(s) -4.17 -7.00 0.06; Al(s) -4.17 -2.60 0.10; Al(s) -1.39 -7.00 0.04; Al(s) 1.36 -2.75 0.07"}}, "doubts": ["Some of these results are doubtful; see the notes after them."], "notes_on_the_results": {"doubts": ["TiBr4* has a moment in r²SCAN+rVV10 that differs from rev-vdW-DF2's by over 2 μB, so that energy may include the slab's own magnetism.", "TiBr4* had the program's warning on its electronic state: unconfirmed state.", "TiBr3* has a moment in r²SCAN+rVV10 that differs from rev-vdW-DF2's by over 2 μB, so that energy may include the slab's own magnetism.", "TiBr3* had the program's warning on its electronic state: unconfirmed state.", "The top has a moment in r²SCAN+rVV10 that differs from rev-vdW-DF2's by over 2 μB, so that energy may include the slab's own magnetism."]}, "run_times": ["a search for a fragment's poses with the learned potential PET-MAD (94 atoms): 1,845 s on 16 vCPUs (Intel Xeon).", "a search for a step's saddles with the learned potential PET-MAD (99 atoms): 1,581 s on 16 vCPUs (AMD EPYC).", "rev-vdW-DF2 search for a saddle and its ends in our DFT code, with the learned potential PET-MAD choosing the steps (99 atoms): 1,659 s on 16 vCPUs (Intel Xeon).", "rev-vdW-DF2 relaxation of a slab in our DFT code (84 atoms): 22 s on 16 vCPUs (AMD EPYC).", "rev-vdW-DF2 single point on a slab in our DFT code, with a search for lower electronic states, 3 runs (84 to 99 atoms): 15 to 220 s each on 16 vCPUs (AMD EPYC).", "r²SCAN+rVV10 single point on a slab in our DFT code, with a search for lower electronic states, 2 runs (84 to 99 atoms): 85 to 898 s each on 16 vCPUs (AMD EPYC).", "optB88-vdW single point on a slab in our DFT code, with a search for lower electronic states, 2 runs (84 to 99 atoms): 29 to 163 s each on 16 vCPUs (AMD EPYC).", "RPBE single point on a slab in our DFT code, with a search for lower electronic states, 2 runs (84 to 99 atoms): 21 to 186 s each on 16 vCPUs (AMD EPYC).", "searches for saddles and their ends with a learned potential, and not DFT (99 atoms): 12 s on one shared H100.", "rev-vdW-DF2 force constants of an adsorbate by finite differences in our DFT code, 3 runs (99 atoms): 543 to 1,818 s each on 16 vCPUs (AMD EPYC, Intel Xeon)."]}